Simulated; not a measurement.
{"material": "amorphous SiO₂/largely crystalline HfO₂ with an oxide layer of 75% Mg and 25% Ge", "family": "dipole layers between amorphous silica and largely crystalline hafnia", "design": {"dopant": "Ge", "codopant": "Mg", "share": 75}, "added_cations_1e14_per_cm2": {"Ge": 1.81, "Mg": 5.44}, "method": "Learned potentials made this structure. NEP89 quenched the two films, and PET-MAD relaxed them, and then, with every mass set to 25 u, melted the middle of the stack at 5000 K, held it at 3200 K for 4.5 ps, cooled it to 1400 K in 9 ps and then to 100 K, and relaxed it. r²SCAN at 500 eV (PAW, Γ point, dipole correction) then relaxed it for up to 12 steps, towards 0.12 eV/Å. Atoms tagged 0 stayed where the potentials put them, and those tagged 2 moved as one body. The undoped stacks' and crystalline oxides' values were calculated beforehand in the DFT code, with the same PAW files. A threshold shift is the vacuum step of a blank, which is the same stack with a layer of HfO₂, less this stack's.", "check_against_measurements": "This method missed its check: for six elements, differences between mean shifts were 0.32 V off, where 0.25 was allowed and predicting no change gives 0.44. That supports a large change's direction, and not its size. The other quantities are unchecked. No measured shift was compared for Ge.", "limits": "There is no silicon channel, gate metal or fixed charge, and the layer was put at the interface by hand. The potentials have no explicit long-range electrostatics. PET-MAD's energies favour large dipoles more than r²SCAN's do, so it probably exaggerates differences between layers. The slab's free faces can set its gap. The melt's height is fixed by an assumed volume for each oxide, which the added thickness mostly repeats.", "note": "This is one small glass. Its step scatters from glass to glass by 0.6 to 1.2 V, depending on the layer, so only the mean of many is a prediction. A state's shares are as the DFT code divides it among the atoms, and another division would give other shares.", "zero_of_the_shifts": "The blank only adds HfO₂ to HfO₂, which should shift nothing, yet its vacuum step lies 0.26 ± 0.05 V from that of the stack with no layer, for an unknown cause. So the zero of these shifts is unsure by about that much, and those from the blank were mostly more negative than the measured ones.", "threshold_shift_of_all_cells_V": {"mean": -0.305, "standard_error": 0.086, "cells": 127, "mean_from_the_stack_with_no_layer": -0.042}, "r2SCAN": {"vacuum_step_hafnia_less_silica_eV": -1.25, "slab_gap_eV": 4.214, "highest_filled_state_shares": {"Si": 0.0, "O": 0.94, "Hf": 0.06, "Mg": 0.0, "Ge": 0.0}, "lowest_empty_state_shares": {"Si": 0.05, "O": 0.6, "Hf": 0.1, "Mg": 0.1, "Ge": 0.14}, "threshold_shift_V": -1.054, "largest_force_left_eV_per_angstrom": 0.054, "dopants": {"Ge": {"effective_coordination_number": 4.41, "oxygen_bond_angstrom": 1.788, "share_of_its_oxygens_on_Si": 0.25, "share_of_its_oxygens_on_Hf": 0.5}, "Mg": {"effective_coordination_number": 4.19, "oxygen_bond_angstrom": 2.021, "share_of_its_oxygens_on_Si": 0.36, "share_of_its_oxygens_on_Hf": 0.68}}, "Si_O_Si_bridges": 42, "oxygens_on_one_Si": 12, "O_O_bonds": 0}, "structure_from_the_learned_potentials": {"cell_angstrom": [10.5, 10.5, 29.0], "elements": "Si O Si Si Si O O Si O O Si O O O O O Si O Si O O O O Si O Si Si O O O O Si O O O Si Si Si O O O Si Si Si Si O Si O O O O O O Si O O Si O O O O O O O O O Si O O Si O O Hf Hf O O O O Hf O Hf O O O O O O O Hf O O O O Hf Hf O O O Hf Hf O O Hf Hf O O O Hf O O O O O O O Hf Hf O Hf O O O O O O O O Hf O Hf O Hf Hf O O Hf O Hf O Hf O Hf Hf O Mg O O Mg O O Ge Mg O O O Mg O O Ge Mg Mg O", "tags": "000101000001100001110101011000110100001110110110101011000011010011101011212221211122111211212222122122212211221122212211112211121211211221221111111111111111111111", "positions_angstrom": [[4.517, 4.554, 6.478], [3.075, 4.313, 7.172], [4.161, 9.939, 6.496], [7.475, 7.165, 12.378], [8.043, 7.101, 6.561], [4.326, 0.641, 10.516], [4.951, 3.144, 5.822], [3.866, 0.668, 8.977], [1.1, 3.578, 8.839], [8.564, 9.489, 8.927], [5.426, 1.963, 6.839], [6.893, 0.047, 10.324], [6.592, 9.584, 15.866], [9.339, 2.092, 8.567], [1.422, 2.11, 6.731], [8.844, 5.83, 5.965], [1.598, 0.598, 7.312], [1.573, 10.101, 14.94], [5.53, 10.267, 11.15], [7.862, 8.324, 11.289], [9.036, 8.365, 6.623], [3.265, 6.777, 11.369], [6.899, 2.22, 7.405], [9.416, 7.41, 16.712], [2.257, 0.732, 8.79], [4.861, 7.096, 11.113], [8.239, 9.66, 10.457], [7.51, 6.721, 8.059], [4.508, 1.939, 8.193], [8.569, 0.456, 6.67], [0.819, 8.216, 11.273], [0.236, 9.577, 11.969], [5.689, 4.797, 7.585], [1.747, 4.435, 17.333], [2.621, 10.382, 6.276], [6.006, 6.187, 8.358], [9.541, 4.578, 6.68], [8.461, 1.982, 7.186], [5.012, 8.727, 11.097], [5.44, 6.255, 9.853], [9.597, 10.319, 11.104], [9.264, 9.726, 7.46], [1.314, 4.237, 15.689], [1.797, 7.126, 12.026], [1.624, 3.633, 7.286], [3.857, 10.364, 13.759], [10.454, 9.741, 14.959], [5.227, 0.574, 6.024], [8.62, 6.023, 12.132], [0.638, 4.596, 6.421], [0.827, 5.816, 12.094], [5.017, 7.252, 7.637], [1.616, 10.394, 12.332], [2.42, 9.694, 13.581], [9.304, 4.631, 8.314], [4.519, 5.859, 5.488], [5.155, 7.275, 6.01], [0.322, 10.137, 7.504], [7.331, 7.748, 13.863], [5.943, 6.583, 12.202], [6.736, 7.377, 5.626], [5.052, 5.956, 15.094], [4.384, 8.617, 5.589], [4.37, 9.854, 8.135], [10.055, 9.326, 13.428], [9.84, 3.928, 10.769], [9.89, 4.96, 12.077], [8.979, 3.137, 6.164], [6.023, 0.303, 12.595], [10.008, 3.449, 9.199], [1.399, 2.74, 15.002], [9.673, 4.124, 13.436], [3.691, 2.851, 21.992], [1.827, 6.672, 19.141], [8.934, 1.44, 21.507], [3.693, 1.479, 23.467], [1.944, 3.969, 21.69], [7.433, 0.251, 18.934], [0.192, 2.854, 21.988], [7.161, 2.675, 19.873], [5.608, 1.176, 19.431], [10.391, 6.462, 17.589], [5.44, 1.44, 21.506], [3.689, 6.739, 23.438], [3.763, 2.349, 19.832], [0.272, 7.904, 19.876], [2.402, 9.848, 18.733], [1.946, 9.226, 21.678], [5.209, 6.472, 19.362], [3.828, 3.317, 16.081], [7.192, 4.3, 23.511], [5.52, 4.842, 18.222], [3.688, 4.297, 23.512], [0.195, 8.109, 21.958], [5.44, 5.447, 23.076], [8.94, 3.966, 21.696], [8.606, 8.194, 17.872], [3.698, 9.535, 23.496], [8.945, 0.184, 23.084], [10.326, 4.118, 18.216], [5.44, 3.967, 21.7], [0.194, 4.299, 23.505], [7.194, 8.106, 21.963], [3.613, 3.574, 18.151], [0.191, 6.739, 23.43], [5.437, 6.694, 21.484], [7.124, 7.528, 19.868], [9.135, 6.808, 19.409], [5.449, 9.224, 21.681], [1.944, 6.699, 21.48], [5.135, 9.866, 18.895], [10.161, 4.172, 16.046], [7.189, 1.481, 23.468], [0.196, 9.537, 23.496], [0.194, 1.48, 23.458], [9.0, 1.332, 19.408], [3.696, 8.107, 21.96], [7.189, 6.739, 23.439], [5.292, 4.005, 15.024], [3.675, 7.757, 19.74], [8.874, 2.525, 17.754], [5.721, 3.297, 13.182], [8.936, 6.695, 21.481], [7.198, 9.536, 23.502], [7.091, 3.946, 15.874], [3.36, 5.256, 19.334], [10.459, 0.126, 19.225], [1.943, 5.447, 23.069], [4.414, 8.431, 15.439], [7.189, 2.853, 21.993], [0.168, 2.701, 19.765], [7.099, 3.621, 17.955], [8.941, 5.447, 23.071], [2.619, 7.315, 17.326], [8.435, 5.019, 18.613], [5.447, 0.185, 23.085], [1.948, 1.443, 21.505], [6.31, 7.481, 15.585], [8.944, 9.224, 21.679], [1.947, 0.185, 23.082], [5.5, 2.317, 17.826], [1.71, 1.0, 19.415], [3.768, 8.95, 17.729], [5.618, 7.555, 17.649], [6.892, 8.964, 18.452], [3.855, 0.172, 16.522], [0.33, 5.352, 19.696], [8.688, 4.882, 15.008], [8.259, 6.568, 15.922], [2.291, 8.019, 13.408], [6.508, 1.767, 13.407], [3.064, 6.868, 15.378], [2.168, 2.044, 17.827], [8.155, 1.735, 13.91], [9.713, 0.531, 15.524], [10.001, 2.4, 14.472], [1.926, 5.431, 14.86], [5.814, 1.341, 15.028], [4.939, 10.219, 15.232], [7.77, 0.69, 15.631], [2.572, 1.554, 15.987], [10.272, 8.386, 15.785]]}, "structure_after_r2SCAN": {"cell_angstrom": [10.5, 10.5, 29.0], "elements": "Si O Si Si Si O O Si O O Si O O O O O Si O Si O O O O Si O Si Si O O O O Si O O O Si Si Si O O O Si Si Si Si O Si O O O O O O Si O O Si O O O O O O O O O Si O O Si O O Hf Hf O O O O Hf O Hf O O O O O O O Hf O O O O Hf Hf O O O Hf Hf O O Hf Hf O O O Hf O O O O O O O Hf Hf O Hf O O O O O O O O Hf O Hf O Hf Hf O O Hf O Hf O Hf O Hf Hf O Mg O O Mg O O Ge Mg O O O Mg O O Ge Mg Mg O", "tags": "000101000001100001110101011000110100001110110110101011000011010011101011212221211122111211212222122122212211221122212211112211121211211221221111111111111111111111", "positions_angstrom": [[4.517, 4.554, 6.478], [3.075, 4.313, 7.172], [4.161, 9.939, 6.496], [7.48, 6.881, 12.432], [8.043, 7.101, 6.561], [4.363, 0.516, 10.5], [4.951, 3.144, 5.822], [3.866, 0.668, 8.977], [1.1, 3.578, 8.839], [8.564, 9.489, 8.927], [5.426, 1.963, 6.839], [6.895, -0.249, 10.434], [6.594, 9.058, 16.041], [9.339, 2.092, 8.567], [1.422, 2.11, 6.731], [8.844, 5.83, 5.965], [1.598, 0.598, 7.312], [1.562, 9.549, 15.088], [5.471, 10.032, 11.164], [7.868, 7.99, 11.268], [9.036, 8.365, 6.623], [3.269, 6.44, 11.395], [6.899, 2.22, 7.405], [9.43, 6.816, 16.816], [2.257, 0.732, 8.79], [4.837, 6.879, 11.151], [8.253, 9.372, 10.488], [7.51, 6.721, 8.059], [4.508, 1.939, 8.193], [8.569, 0.456, 6.67], [0.833, 7.813, 11.337], [0.244, 9.145, 12.076], [5.689, 4.797, 7.585], [1.742, 3.821, 17.455], [2.621, 10.382, 6.276], [6.006, 6.187, 8.358], [9.541, 4.578, 6.68], [8.461, 1.982, 7.186], [4.893, 8.514, 11.114], [5.45, 6.156, 9.844], [9.628, 9.919, 11.206], [9.264, 9.726, 7.46], [1.331, 3.663, 15.808], [1.809, 6.729, 12.096], [1.624, 3.633, 7.286], [3.85, 9.867, 13.954], [10.441, 9.196, 15.071], [5.227, 0.574, 6.024], [8.623, 5.724, 12.251], [0.638, 4.596, 6.421], [0.843, 5.431, 12.232], [5.017, 7.252, 7.637], [1.618, 9.949, 12.493], [2.421, 9.207, 13.722], [9.304, 4.631, 8.314], [4.519, 5.859, 5.488], [5.155, 7.275, 6.01], [0.322, 10.137, 7.504], [7.321, 7.417, 13.938], [5.931, 6.351, 12.219], [6.736, 7.377, 5.626], [5.107, 5.424, 15.219], [4.384, 8.617, 5.589], [4.37, 9.854, 8.135], [10.065, 8.818, 13.521], [9.804, 3.762, 10.783], [9.871, 4.642, 12.189], [8.979, 3.137, 6.164], [5.89, -0.026, 12.653], [10.008, 3.449, 9.199], [1.43, 2.179, 15.093], [9.649, 3.702, 13.482], [3.707, 2.089, 22.129], [1.855, 5.98, 19.244], [8.95, 0.678, 21.644], [3.709, 0.716, 23.604], [1.96, 3.207, 21.827], [7.441, -0.426, 19.069], [0.208, 2.092, 22.124], [7.176, 1.98, 20.006], [5.616, 0.497, 19.562], [10.398, 5.841, 17.662], [5.456, 0.678, 21.643], [3.705, 5.976, 23.574], [3.76, 1.634, 19.96], [0.296, 7.19, 20.009], [2.444, 9.206, 18.888], [1.962, 8.463, 21.815], [5.237, 5.825, 19.477], [3.833, 2.736, 16.238], [7.208, 3.537, 23.648], [5.545, 4.181, 18.371], [3.704, 3.534, 23.649], [0.21, 7.346, 22.095], [5.456, 4.685, 23.213], [8.956, 3.204, 21.832], [8.607, 7.531, 18.007], [3.713, 8.772, 23.633], [8.96, -0.578, 23.221], [10.352, 3.398, 18.325], [5.455, 3.204, 21.837], [0.21, 3.537, 23.642], [7.21, 7.343, 22.1], [3.629, 2.906, 18.302], [0.207, 5.976, 23.567], [5.453, 5.932, 21.621], [7.14, 6.819, 19.999], [9.161, 6.112, 19.52], [5.465, 8.461, 21.818], [1.96, 5.936, 21.617], [5.162, 9.176, 19.064], [10.162, 3.544, 16.129], [7.205, 0.718, 23.605], [0.212, 8.774, 23.633], [0.209, 0.718, 23.594], [9.012, 0.635, 19.535], [3.712, 7.344, 22.097], [7.205, 5.977, 23.576], [5.299, 3.472, 15.213], [3.689, 7.063, 19.878], [8.875, 1.837, 17.864], [5.743, 2.859, 13.367], [8.952, 5.933, 21.618], [7.214, 8.773, 23.639], [7.098, 3.344, 16.034], [3.376, 4.571, 19.455], [10.471, -0.548, 19.288], [1.959, 4.685, 23.206], [4.43, 7.882, 15.578], [7.205, 2.09, 22.13], [0.16, 2.007, 19.913], [7.117, 2.953, 18.102], [8.957, 4.684, 23.208], [2.672, 6.674, 17.461], [8.472, 4.335, 18.705], [5.462, -0.578, 23.222], [1.963, 0.68, 21.642], [6.35, 6.973, 15.676], [8.96, 8.462, 21.816], [1.963, -0.578, 23.219], [5.506, 1.661, 17.97], [1.711, 0.338, 19.537], [3.798, 8.33, 17.86], [5.654, 6.914, 17.756], [6.911, 8.291, 18.607], [3.866, -0.395, 16.707], [0.333, 4.662, 19.768], [8.673, 4.296, 15.137], [8.271, 6.023, 15.962], [2.297, 7.553, 13.493], [6.508, 1.312, 13.55], [3.123, 6.275, 15.53], [2.117, 1.43, 17.956], [8.165, 1.246, 14.012], [9.71, -0.002, 15.612], [10.027, 1.891, 14.538], [1.948, 4.874, 15.01], [5.843, 0.804, 15.159], [4.951, 9.688, 15.403], [7.779, 0.179, 15.765], [2.556, 0.96, 16.106], [10.241, 7.843, 15.896]]}, "run_times": ["melt and quench of 2 cells with the learned potential PET-MAD, 64 runs (162 atoms): 1,965 to 5,062 s each on 4 vCPUs (AMD EPYC, Intel Xeon).", "r²SCAN relaxation, 128 runs (162 atoms): 95 to 1,274 s each on 16 vCPUs (AMD EPYC, Intel Xeon).", "HSE06 single point, 3 runs (162 atoms): 422 to 584 s each on 16 vCPUs (AMD EPYC)."]}